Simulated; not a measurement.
{"formula": "EuV2O6(IO3)", "space_group": "Pbcm", "property": "orbital make-up of the electronic states", "method": {"name": "r²SCAN, with Löwdin's projections of the states", "program": "our DFT code", "known_error": "In our tests on 61 crystals, our DFT code and VASP agreed within 0.05 eV on a centre and 1 point on a share nine times in ten, but another choice of orbitals often changes a share by 10 to 60% of itself, and typically moves a centre by 0.1 eV, or by 0.3 for an early metal's d and 0.7 for a metal's p."}, "notes": ["Our DFT code projects the states on free atoms' orbitals, made orthogonal by Löwdin's method, and our own script averages over energy, so counts and shares are approximate.", "A shell's centre is the mean energy of the middle 80% of its filled states, over all its element's atoms, and its marks are the means around their 10% and 90% points. Its count includes its share of the bonds, so a formally empty shell has one too.", "What a shell has below the lowest energy that is counted, as in the 2s bands of N, O and F, is left out, so its count can be short.", "Energies are from the valence-band top, and states are counted down to −12 eV. A shell may have gaps between its marks, so its centre is a mean and needn't be a level. Weight in a distant band can pull a mark far out, and the centre too.", "The shares of the highest filled and the lowest empty state are means over any states that are degenerate with them. Those within 0.3 eV can differ, since a flatter band nearby can outweigh that state.", "The rest of the states lies in shells that aren't named, such as most elements' outer s, or in no orbital, as between the atoms. Most metals' empty p shells aren't projected on, so their neighbours' counts and shares take in part of that weight.", "The d shell of Eu is wide enough to take in part of the neighbours' states, so its weight in the filled states can be too high.", "These states are calculated without spin–orbit coupling, which would split Eu 4f and I 5p.", "The remaining notes are on the crystal's structure and ground state.", "r²SCAN puts Eu's filled 4f levels too high, which narrows the gap of a compound of divalent Eu or closes it, and its volume can be 5% too small. It also binds trivalent Eu too weakly, by about 0.6 eV for each Eu atom beyond its usual error, in our test against measurement.", "Beside the open 4f shell of trivalent Ce, Eu or Yb, the gap in r²SCAN usually opens at the 4f levels, and was 4 to 8 times too narrow in our tests on five oxides.", "r²SCAN can choose the wrong magnetic order, or give one to a crystal that really has none."], "caution": "The crystal's structure or ground state is in some doubt; see the notes after the results.", "values": {"filled_shells": {"Eu 5d": {"electrons_per_atom": 1.1, "centre_eV": -3.1, "lower_mark_eV": -5.4, "upper_mark_eV": -1.2}, "Eu 4f": {"electrons_per_atom": 6.2, "centre_eV": -1.06, "lower_mark_eV": -1.8, "upper_mark_eV": -0.4}, "V 3d": {"electrons_per_atom": 2.9, "centre_eV": -3.29, "lower_mark_eV": -4.9, "upper_mark_eV": -1.5}, "I 5p": {"electrons_per_atom": 2.2, "centre_eV": -5.01, "lower_mark_eV": -6.4, "upper_mark_eV": -1.8}, "O 2p": {"electrons_per_atom": 4.8, "centre_eV": -2.29, "lower_mark_eV": -4.9, "upper_mark_eV": -0.6}}, "shares_within_0.3_eV_of_the_valence_band_top_percent": {"O 2p": 74, "Eu 4f": 12, "I 5p": 4, "V 3d": 3, "the rest": 7}, "shares_within_0.3_eV_of_the_conduction_band_bottom_percent": {"Eu 4f": 86, "O 2p": 11, "V 3d": 1, "the rest": 2}, "shares_of_the_highest_filled_state_percent": {"O 2p": 76, "Eu 4f": 5, "I 5p": 5, "V 3d": 4, "the rest": 8}, "shares_of_the_lowest_empty_state_percent": {"Eu 4f": 91, "O 2p": 6, "V 3d": 1, "the rest": 1}, "other_spins_edge_below_the_valence_band_top_eV": 0.08, "other_spins_edge_above_the_conduction_band_bottom_eV": 2.34, "top_and_bottom_have_opposite_spins": false}, "structure": {"cell": {"a": 6.971, "b": 14.329, "c": 7.187}, "sites": [["Eu", "4d", 0.1499, 0.0463, 0.25], ["V", "4c", 0.4642, 0.25, 0], ["V", "4d", 0.1765, 0.7708, 0.25], ["I", "4d", 0.2962, 0.4446, 0.25], ["O", "4c", 0.7422, 0.25, 0], ["O", "4d", 0.0066, 0.6921, 0.25], ["O", "4d", 0.0779, 0.8754, 0.25], ["O", "4d", 0.4721, -0.0012, 0.25], ["O", "4d", 0.4672, 0.7795, 0.25], ["O", "8e", 0.1733, 0.5122, 0.0691], ["O", "8e", 0.3297, 0.1575, 0.0454]], "relaxed_in": "r²SCAN", "starting_structure": "a measured one from the Crystallography Open Database"}, "ground_state": {"method": "r²SCAN", "program": "our DFT code", "energy_above_hull_meV_per_atom": 8, "magnetic_order": "ferromagnetic", "kind_of_order_is_decided_in_this_method": false}, "notes_on_the_results": {"notes": ["The remaining notes are on the crystal's structure and ground state.", "Its Eu has a moment of about 6 μB, which marks it as trivalent, or nearly so. The real trivalent ion has no moment in its ground state, since its orbital moment, which is left out here, cancels its spin. r²SCAN also puts its one empty majority-spin 4f level at or just above the Fermi level, which closes any real gap or makes it far too narrow.", "The magnetic order is undecided, since the lowest states are too close to rank with confidence.", "A distortion to a lower symmetry shifts atoms by up to 0.03 Å, which is averaged out in the structure that is given.", "The ground state's band edges weren't searched for again with spin–orbit coupling, so its gap with that may be too wide."]}, "run_times": {"this_property": ["Our DFT code, r²SCAN single point with density of states, with its SCF unconverged (104 atoms, 45 k-points, 200-point k-mesh for the density of states, spin-polarised): 55 min on 16 vCPUs (AMD EPYC).", "Our DFT code, r²SCAN single point with density of states (104 atoms, 45 k-points, 200-point k-mesh for the density of states, spin-polarised): 2.4 h on 32 vCPUs (Intel Xeon).", "Together these used 90 vCPU-hours."]}}